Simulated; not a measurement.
{"formula": "CoRhAl2", "space_group": "P4/mmm", "property": "optical response and colour of a metal", "method": {"name": "r²SCAN", "program": "dft", "known_error": "In our tests on 21 metals, its reflectance near 633 nm missed the measured one by 4 percentage points in the median, but by 19 to 28 in copper, TiN and AuAl₂, and in an earlier test by 38 in VN."}, "notes": ["The spectrum is that of independent particles, without local fields or spin–orbit coupling. The free electrons' damping isn't calculated, but taken as 0.1 eV. The transitions between bands are smeared by 0.1 eV, and their lifetimes, which would smooth peaks and dips, are left out.", "A reflectance is a flat surface's at normal incidence, and the colour is that of its mirror reflection in daylight. They and ε are means over polarisations. The film is free-standing and has that mean ε, and the sunlight is AM1.5G. The sphere is far smaller than the wavelength, and a value for a range is a mean over photon energy. The dip is the lowest clear local minimum from 390 to 750 nm, and its place is only rough.", "These are the figures of the magnetic order that is given, and can change much with that order. The plasma energy and colour can be far off if the moments are false.", "The lowest plasmon is taken as the first energy at which ε₁ rises through zero with an ε₂ under 2, or under 5 if that zero is sharp. The strongest peak of energy loss can lie far higher. Over 8 eV ε₁ often grazes zero, so the plasmon can be many eV wide, and another zero could have counted. Its energy hasn't been tested against measurement.", "The remaining notes are on the crystal's structure and ground state.", "r²SCAN puts the magnetic metals Cr, Fe and Co too low in energy beside many of their compounds, so one that has been made can seem unstable, most of all where that element is among its competing phases.", "r²SCAN can give a metal moments that are too large, or that the real one lacks, and can choose the wrong order."], "caution": "The crystal's structure or ground state is in some doubt; see the notes after the results.", "structure": {"cell": {"a": 2.922, "c": 5.771}, "sites": [["Co", "1a", 0, 0, 0], ["Rh", "1b", 0, 0, 0.5], ["Al", "2h", 0.5, 0.5, 0.2359]], "relaxed_in": "r²SCAN", "starting_structure": "a calculated one from the Alexandria database"}, "values": {"unscreened_plasma_energy_of_free_electrons_eV": 4.01, "least_unscreened_plasma_energy_over_polarisations_eV": 3.38, "polarisation_of_plasmon_and_onset": "across c", "lowest_plasmon_eV": 20.31, "interband_onset_eV": null, "reflectance_percent": {"450 nm": 45, "550 nm": 46, "633 nm": 50, "650 nm": 50}, "permittivity_at_633_nm": {"ε1": 0.78, "ε2": 17}, "dip_in_reflectance": {"wavelength_nm": 510, "reflectance_percent": 43}, "interband_ε2": {"0.5 eV": 43, "0.75 eV": 26, "1 eV": 26, "1.25 eV": 23, "1.5 eV": 20, "2 eV": 16, "3 eV": 12, "5 eV": 6.1}, "colour_CIELAB": {"L*": 74, "a*": 4, "b*": 2, "C*": 5}, "sunlight_absorbed_by_an_opaque_piece_percent": 46, "daylight_through_a_10_nm_film_percent": 32, "width_of_hyperbolic_range_eV": 0.0, "absorption_of_a_small_sphere_in_water_um2_per_um3": {"400 to 700 nm": 18, "700 to 1350 nm": 6.6}, "mean_interband_ε2_from_800_to_2500_nm": 26}, "ground_state": {"method": "r²SCAN", "program": "dft", "energy_above_hull_meV_per_atom": 8, "magnetic_order": "antiferromagnetic", "kind_of_order_is_decided_in_this_method": false}, "notes_on_the_results": {"notes": ["The free electrons' plasma energy is 4.01 eV (4.3 across c and 3.4 along c). The plasmon is given for light polarised across c, where the crystal conducts best. That polarisation's ε₁ first rises through zero at 2.20 eV, but with an ε₂ of 12 that is too damped to count as a plasmon. The lowest zero that is sharp, or has little loss, is the plasmon at 20.31 eV.", "Up to 8 eV, the mean ε₂ of the transitions between bands has a local peak of 9.6 at 6.4 eV. For light polarised across c, the ε₂ of the transitions between bands is already over 1 at 0.3 eV, the lowest energy that is looked at, so no onset is given. A clear window, in which it stays under 1 just above the plasmon, is looked for only where the plasmon lies under 5 eV.", "At 633 nm, depending on the polarisation, it reflects 48% across c and 53% along c, a contrast of 4 points by the unrounded values.", "The absorption of a small sphere of it in water has no strong, clear peak between 0.5 and 5 eV, but rises to 43 μm² per μm³ by 5 eV. The sphere's plasmon needs ε₁ near −3.5 and a small ε₂.", "From 0.64 eV to 2.06 eV, ε₁ is negative for one polarisation and positive for another, and that is the widest of several such stretches. But to count as hyperbolic it has to be larger in size than ε₂ in both, and no such range is 0.05 eV wide. Within that stretch it comes nearest at 0.80 eV, where ε is −22 + 31i across c and 16 + 24i along c.", "The remaining notes are on the crystal's structure and ground state.", "Learned potentials relaxed some other structures of this formula and put them higher, and DFT didn't calculate them, so one may still be lower.", "The magnetic order is undecided, since the lowest states are too close to rank with confidence."]}, "run_times": {"this_property": ["r²SCAN single point with independent-particle optics (8 atoms, 2,048 k-points, 1,024-point k-mesh for the optics, 93 bands, k·p interpolation between the k-points, spin-polarised): 61 s on 16 vCPUs (AMD EPYC)."]}}